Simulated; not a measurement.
{"material": "amorphous La₆₁Si₃₀Hf₉ oxynitride with 38% N", "family": "amorphous high-κ oxides", "design": {"base": "La", "second": "Hf", "second_percent": 9, "third": "Si", "third_percent": 30, "fourth": null, "fourth_percent": 0, "nitrogen": 38}, "nominal_atomic_percent": {"Hf": 3.71, "La": 25.16, "N": 22.33, "O": 36.43, "Si": 12.37}, "method": "One cell of this glass, which learned potentials quenched from the melt and DFT then relaxed. One cell's values scatter about the glass's. Springs kept the hot anions from pairing. So fast a quench leaves more disorder than a real glass has, and the composition may really crystallise or unmix. VASP then calculated the cells in r²SCAN+rVV10 at one k-point, without spin. A cell counts as relaxed if no force is over 0.15 eV/Å. A learned potential proposes how the ions follow a strain or a field, and directions in which it slides are pinned. That can leave one cell's modulus a fifth too high. The moduli are Voigt's averages, an upper bound. Neighbours are counted within 1.32 times the cation's usual distance to its three nearest anions, and their means are over the cations. The mean bond length averages each kind of bond's median. The formation energy is from the elements' crystals and molecules, whose runs had their own cutoff and k-meshes, with no correction. The electrons' responses are plain r²SCAN's. The spectrum is of independent electrons on a finer mesh, with the empty bands raised by HSE06's shift. Tauc's line is fitted where α is 30,000 to 200,000 per cm, and no gap is given where it ends well below the cells' lowest transitions. The index is at 633 nm, from ε∞ in a finite field, with that spectrum's dispersion.", "check_against_measurements": {"summary": "Against measurements on dense films and bulk glasses of oxides and oxynitrides, this method's mean error, and its root-mean-square error in a change, were: density 1% low and 5% (45 cases); Young's modulus 18% low and 21% (29 cases); index 1% high and 3% (34 cases); dielectric constant κ 3% low and 37% (76 cases); Tauc gap 13% low and 23% (31 cases, and 1 with no value). Over amorphous materials of all sorts, they were 1% high and 2% for 50 bond lengths, and 1% high and 13% for 53 coordination numbers. No formation energy or thermal conductivity was compared.", "properties": {"density": {"bar": "met", "least_change_taken_as_resolved": "12%"}, "Young's modulus": {"bar": "missed, with an error in a change of 21% (23% among films), against a bar of 11% and 64% for predicting no change", "least_change_taken_as_resolved": "26%"}, "refractive index": {"bar": "missed, with an error in a change of 4.1% among films, against a bar of 3.5% and 19% for predicting no change", "least_change_taken_as_resolved": "7%"}, "dielectric constant κ": {"bar": "missed, with an error in a change of 37% (45% among films), against a bar of 15% and 90% for predicting no change", "least_change_taken_as_resolved": "57%"}, "Tauc gap": {"bar": "missed, with an error in a change of 23%, against a bar of 9% and 39% for predicting no change", "least_change_taken_as_resolved": "26%"}, "mean bond length": {"bar": "missed, with an error in a change of 2.7% among films, against a bar of 2% and 22% for predicting no change", "least_change_taken_as_resolved": "4%"}, "mean coordination number": {"bar": "missed, with an error in a change of 13% (15% among films), against a bar of 10% and 69% for predicting no change", "least_change_taken_as_resolved": "17%"}}}, "known_limit": "In the comparison with measurements, five of nine films with much La or Zr had a calculated κ of 1.6 to 1.8 times the measured one, though two of LaLuO₃ had a third too little. So a rise in κ that comes from adding either may not be real.", "atoms_in_the_cell": {"Hf": 4, "La": 24, "N": 22, "O": 35, "Si": 12}, "density_g_per_cm3": 6.073, "youngs_modulus_gpa": 107.05, "mean_coordination": 5.9, "mean_bond_length_angstrom": 2.315, "formation_energy_ev_per_atom": -2.78, "static_dielectric_constant": 21.936, "refractive_index": 2.188, "tauc_gap_ev": 3.785, "bulk_modulus_gpa": 99.955, "shear_modulus_gpa": 40.503, "electronic_dielectric_constant": 4.582, "hse06_gap_between_levels_at_gamma_ev": 3.661, "failures": [], "structure_from_the_learned_potential": {"cubic_cell_side_angstrom": 11.308, "positions_angstrom": {"Hf": [[0.719, 3.147, 4.321], [8.027, 9.72, 1.31], [4.075, 2.65, 4.862], [3.97, 7.425, 8.958]], "La": [[6.374, 4.263, 7.705], [2.447, 5.228, 6.551], [2.763, 7.972, 0.787], [1.919, 8.402, 4.664], [9.933, 4.874, 9.243], [7.786, 4.204, 3.884], [4.323, 10.03, 6.494], [0.902, 3.479, 0.48], [8.1, 8.646, 8.3], [10.947, 10.937, 6.243], [8.487, 8.689, 4.518], [5.563, 10.858, 10.341], [9.091, 0.792, 9.651], [5.045, 10.799, 3.114], [5.44, 7.105, 3.626], [10.7, 8.411, 10.861], [9.908, 1.243, 2.653], [1.743, 10.192, 8.98], [5.052, 3.586, 1.589], [10.343, 5.983, 6.028], [10.428, 6.16, 2.373], [2.624, 0.278, 0.904], [7.186, 6.632, 0.095], [3.215, 2.387, 8.704]], "N": [[1.333, 1.884, 2.306], [0.82, 3.429, 6.368], [7.3, 10.902, 8.451], [7.584, 2.825, 1.582], [2.869, 5.294, 8.988], [6.263, 0.296, 5.676], [10.027, 1.763, 7.434], [0.421, 6.089, 7.917], [3.223, 0.871, 4.3], [3.959, 7.339, 6.805], [2.027, 7.795, 9.615], [10.024, 10.232, 1.769], [8.718, 4.312, 6.887], [5.231, 1.226, 1.242], [1.502, 10.368, 2.929], [1.018, 6.054, 4.524], [8.396, 2.17, 5.002], [4.541, 6.454, 10.842], [7.658, 0.22, 0.28], [2.821, 4.048, 4.069], [7.4, 0.364, 2.991], [0.282, 1.108, 4.572]], "O": [[4.164, 9.042, 4.346], [8.243, 3.256, 10.121], [9.223, 4.854, 0.629], [6.739, 8.862, 2.686], [1.359, 9.909, 11.224], [10.339, 3.824, 3.473], [10.88, 8.971, 4.098], [1.862, 9.764, 6.526], [1.34, 5.151, 1.998], [7.37, 2.09, 7.483], [0.512, 3.047, 9.169], [3.194, 3.871, 11.286], [7.099, 8.917, 10.916], [9.434, 8.163, 6.52], [5.642, 3.12, 3.817], [3.225, 6.67, 2.982], [8.954, 6.922, 9.713], [8.88, 10.906, 5.087], [0.5, 5.805, 10.636], [8.871, 6.372, 4.077], [6.43, 8.38, 6.093], [10.283, 9.983, 9.2], [3.105, 0.572, 10.014], [6.143, 6.773, 8.213], [4.242, 9.402, 8.873], [1.28, 1.044, 7.723], [5.136, 3.956, 9.693], [8.959, 7.773, 1.192], [10.035, 2.339, 0.452], [0.511, 8.097, 1.834], [6.347, 5.561, 2.177], [6.008, 5.796, 5.695], [5.009, 0.859, 8.005], [4.241, 3.385, 6.742], [4.156, 9.741, 1.046]], "Si": [[6.942, 1.205, 1.489], [1.643, 0.661, 3.609], [5.625, 7.075, 6.658], [6.525, 0.647, 7.373], [2.146, 5.477, 3.38], [7.651, 0.658, 4.714], [0.029, 9.529, 2.582], [3.957, 4.959, 10.274], [0.306, 2.397, 7.631], [8.688, 3.317, 0.39], [8.791, 2.623, 6.617], [1.395, 6.234, 9.283]]}}, "structure_relaxed_by_dft": {"cubic_cell_side_angstrom": 11.283, "positions_angstrom": {"Hf": [[0.715, 3.125, 4.337], [8.005, 9.685, 1.275], [4.073, 2.634, 4.875], [3.975, 7.402, 8.949]], "La": [[6.387, 4.248, 7.757], [2.454, 5.22, 6.536], [2.766, 7.965, 0.794], [1.937, 8.377, 4.649], [9.944, 4.819, 9.195], [7.774, 4.211, 3.897], [4.348, 9.992, 6.487], [0.857, 3.482, 0.49], [8.053, 8.637, 8.27], [10.885, 10.828, 6.276], [8.456, 8.721, 4.493], [5.539, 10.856, 10.313], [9.075, 0.79, 9.608], [5.012, 10.799, 3.102], [5.466, 7.085, 3.602], [10.692, 8.353, 10.782], [9.858, 1.236, 2.654], [1.767, 10.175, 8.971], [5.022, 3.587, 1.59], [10.314, 6.062, 6.021], [10.397, 6.163, 2.378], [2.593, 0.3, 0.912], [7.18, 6.594, 0.046], [3.204, 2.398, 8.694]], "N": [[1.281, 1.882, 2.326], [0.885, 3.367, 6.383], [7.283, 10.889, 8.413], [7.595, 2.816, 1.598], [2.875, 5.279, 8.978], [6.228, 0.308, 5.657], [10.005, 1.753, 7.42], [0.436, 6.077, 7.885], [3.199, 0.88, 4.271], [3.948, 7.332, 6.797], [2.023, 7.781, 9.617], [9.969, 10.199, 1.809], [8.732, 4.315, 6.857], [5.211, 1.248, 1.238], [1.497, 10.325, 2.925], [1.026, 6.051, 4.531], [8.367, 2.179, 4.981], [4.519, 6.451, 10.858], [7.639, 0.226, 0.277], [2.801, 4.013, 4.068], [7.368, 0.36, 2.984], [0.242, 1.08, 4.583]], "O": [[4.187, 9.009, 4.321], [8.166, 3.324, 10.088], [9.267, 4.828, 0.636], [6.728, 8.829, 2.647], [1.319, 9.92, 11.204], [10.322, 3.834, 3.488], [10.858, 8.898, 4.076], [1.872, 9.728, 6.495], [1.334, 5.154, 1.997], [7.361, 2.095, 7.456], [0.528, 3.006, 9.169], [3.156, 3.842, 11.259], [7.096, 8.896, 10.835], [9.477, 8.287, 6.504], [5.616, 3.108, 3.818], [3.247, 6.626, 2.988], [8.931, 6.867, 9.625], [8.855, 10.911, 5.082], [0.488, 5.781, 10.594], [8.804, 6.408, 4.079], [6.445, 8.343, 6.101], [10.244, 9.991, 9.144], [3.108, 0.579, 10.005], [6.116, 6.733, 8.22], [4.24, 9.374, 8.862], [1.269, 0.983, 7.743], [5.147, 3.963, 9.725], [8.944, 7.743, 1.136], [9.989, 2.3, 0.375], [0.507, 8.068, 1.796], [6.349, 5.542, 2.137], [5.996, 5.756, 5.688], [4.987, 0.876, 7.985], [4.256, 3.396, 6.747], [4.147, 9.737, 1.026]], "Si": [[6.922, 1.212, 1.486], [1.606, 0.639, 3.622], [5.612, 7.034, 6.649], [6.503, 0.662, 7.344], [2.146, 5.451, 3.385], [7.612, 0.676, 4.694], [0.027, 9.494, 2.566], [3.941, 4.953, 10.282], [0.319, 2.349, 7.624], [8.66, 3.315, 0.379], [8.784, 2.623, 6.588], [1.403, 6.222, 9.259]]}}, "run_times": ["melt and quench on the learned potential PET-MAD-S 1.6 (with VASP's single points, to correct its pressure), 6 runs (97 atoms): 5,266 to 13,227 s each on 4 vCPUs (AMD EPYC).", "r²SCAN+rVV10 relaxation in VASP, 6 runs (97 atoms): 491 to 2,098 s each on 16 vCPUs (AMD EPYC, Intel Xeon).", "r²SCAN response to a field in VASP, 4 runs (97 atoms): 1,805 to 3,263 s each on 16 vCPUs (AMD EPYC, Intel Xeon).", "r²SCAN+rVV10 force constants in VASP, 4 runs (97 atoms): 1,004 to 1,529 s each on 16 vCPUs (AMD EPYC, Intel Xeon).", "r²SCAN+rVV10 elastic constants in VASP, 6 runs (97 atoms): 1,592 to 3,201 s each on 16 vCPUs (AMD EPYC, Intel Xeon).", "HSE06 levels in VASP, 4 runs (97 atoms): 338 to 536 s each on 16 vCPUs (AMD EPYC, Intel Xeon).", "r²SCAN optical spectrum in VASP, 4 runs (97 atoms): 888 to 1,600 s each on 16 vCPUs (AMD EPYC, Intel Xeon)."]}